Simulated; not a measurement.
{"title": "Sc dissolved in MoSi₂", "series": ["Guests in MoSi₂, on the Mo site", "Guests in MoSi₂, on the Si site", "Sc in silicides, on a metal's site", "Sc in silicides, on a non-metal's site"], "method": "Plane-wave PAW DFT in our DFT code, in a neutral periodic cell of the ideal crystal, of fixed size, at 0 K, with no zero-point energy or spin–orbit coupling. The learned potential PET-OMat-S 1.0 proposed starting structures, and gives none of the values. r²SCAN relaxed them with quicker settings: a 2×2×2 k-mesh, a smearing of 0.2 eV, coarser grids, larger cores for a host's late metals, and plane waves that fade out around 390 eV. r²SCAN's energies are single points at those structures, on a 5×5×5 mesh (interpolated from a coarser one) with that cutoff at 450 eV and a search for lower electronic and magnetic states, and are extrapolated from a smearing of 0.1 eV to none. PBEsol, RPBE and optB86b-vdW gave single points on the coarse mesh, with spin only where r²SCAN has moments and with those structures stretched to each one's own lattice, and take r²SCAN's correction for the mesh.", "definitions": "A solution energy is that of putting one guest atom in the crystal, and is positive where that costs energy. The guest comes from hexagonal close-packed Sc. A removed host atom goes to a reservoir at either of two limits. Each is where the host meets that pure element (body-centred cubic Mo; diamond-cubic Si) or, if that comes first, where the other element's vacancies cost nothing. Each method has its own limits, which are named as in r²SCAN. These are outer bounds, which ignore antisites, the host's other compounds and any that the guest would form. A relaxation volume is by how much the defect would swell the crystal at a fixed shape (which the bulk modulus also assumes), from the cell's pressure. The strain energy is roughly what that swelling would take off the solution energy, and hasn't been taken off. A route's highest saddle includes the making of any vacancy, and so is its activation energy in equilibrium, along its easiest direction. Routes and sites that aren't listed aren't compared, and may be lower.", "known_errors": "These solution energies haven't been checked against measurements. In compounds, activation energies were on average 51% off the measured ones, and 9 of 10 were too high. That misses our mark for the values. In tests, a final mesh 1.6 times as dense moved 9 solution energies by 0.03 eV on average (0.9% of their size, and 0.06 eV at most). Cells of twice the size moved 15 solution energies by 0.05 eV on average (1.4% of their size, and 0.19 eV at most). VASP in our DFT code's place moved 9 solution energies by 0.01 eV on average (0.3% of their size, and 0.03 eV at most).", "doubts": ["Some of these results are doubtful; see the notes after them."], "host": {"name": "MoSi₂", "structure": "tetragonal MoSi₂ type", "space_group": "I4/mmm (139)", "r²SCAN lattice constants, Å": [3.202, 3.202, 7.819], "r²SCAN bulk modulus, GPa": 219, "supercell": "192 sites, at least 15.01 Å from their images", "formation energy, eV per atom": {"r²SCAN": -0.47, "PBEsol": -0.6, "RPBE": -0.46, "optB86b-vdW": -0.46}, "r²SCAN mean Bader charges, e": {"Mo": 0.15, "Si": -0.08}, "r²SCAN chemical potentials, in eV from the pure elements'": {"Mo-rich": {"Mo": 0.0, "Si": -0.71}, "Si-rich": {"Mo": -1.41, "Si": 0.0}}}, "sites": {"on the Mo site": {"solution energy, eV": {"against pure Mo": {"r²SCAN": 1.92, "PBEsol": 1.59, "RPBE": 1.66, "optB86b-vdW": 1.44}, "Mo-rich": {"r²SCAN": 1.92, "PBEsol": 1.59, "RPBE": 1.66, "optB86b-vdW": 1.44}, "Si-rich": {"r²SCAN": 0.51, "PBEsol": -0.21, "RPBE": 0.28, "optB86b-vdW": 0.06}}, "agreement": "r²SCAN, PBEsol, RPBE and optB86b-vdW put its value against pure Mo from 1.44 to 1.92 eV, a spread of 25% of r²SCAN's value.", "in r²SCAN": {"guest's nearest atoms' distances, Å": {"Si": [2.64, 2.64, 2.66, 2.66, 2.66, 2.66, 2.66, 2.66, 2.66, 2.66], "Mo": [3.2, 3.2, 3.2, 3.2]}, "guest's Bader charge, e": 1.33, "guest's Bader volume, Å³": 9.2, "guest's moment, μB": 0.0, "relaxation volume, Å³": 7.0, "those distances in the perfect crystal, Å": {"Si": [2.6, 2.6, 2.6, 2.6, 2.6, 2.6, 2.6, 2.6, 2.62, 2.62], "Mo": [3.2, 3.2, 3.2, 3.2]}, "guest's distance from the site, Å": 0.0, "largest move of a host atom, Å": 0.06, "strain energy of the fixed cell, eV": 0.01, "atoms around the guest (x y z from it, Å)": "Si 0.00 0.00 -2.64; Si 0.00 0.00 2.64; Si 1.64 -1.64 -1.31; Si 1.64 -1.64 1.31; Si -1.64 1.64 1.31; Si -1.64 1.64 -1.31; Si -1.64 -1.64 1.31; Si -1.64 -1.64 -1.31; Si 1.64 1.64 -1.31; Si 1.64 1.64 1.31; Mo -3.20 0.00 0.00; Mo 0.00 3.20 0.00; Mo 0.00 -3.20 0.00; Mo 3.20 0.00 0.00"}}, "on the Si site": {"solution energy, eV": {"against pure Si": {"r²SCAN": 1.09, "PBEsol": 1.32, "RPBE": 1.15, "optB86b-vdW": 0.94}, "Mo-rich": {"r²SCAN": 0.39, "PBEsol": 0.42, "RPBE": 0.46, "optB86b-vdW": 0.25}, "Si-rich": {"r²SCAN": 1.09, "PBEsol": 1.32, "RPBE": 1.15, "optB86b-vdW": 0.94}}, "agreement": "r²SCAN, PBEsol, RPBE and optB86b-vdW put its value against pure Si from 0.94 to 1.32 eV, a spread of 35% of r²SCAN's value.", "in r²SCAN": {"guest's nearest atoms' distances, Å": {"Si": [2.65, 2.68, 2.68, 2.68, 2.68, 3.16, 3.16, 3.16, 3.16], "Mo": [2.68, 2.72, 2.72, 2.72, 2.72]}, "guest's Bader charge, e": 1.44, "guest's Bader volume, Å³": 9.1, "guest's moment, μB": 0.0, "relaxation volume, Å³": 9.2, "those distances in the perfect crystal, Å": {"Si": [2.58, 2.63, 2.63, 2.63, 2.63, 3.2, 3.2, 3.2, 3.2], "Mo": [2.6, 2.6, 2.6, 2.6, 2.62]}, "guest's distance from the site, Å": 0.05, "largest move of a host atom, Å": 0.11, "strain energy of the fixed cell, eV": 0.02, "atoms around the guest (x y z from it, Å)": "Si 0.00 0.00 -2.65; Si -1.64 -1.64 1.34; Si 1.64 -1.64 1.34; Si -1.64 1.64 1.34; Si 1.64 1.64 1.34; Mo 0.00 0.00 2.68; Mo 1.65 -1.65 -1.40; Mo -1.65 -1.65 -1.40; Mo 1.65 1.65 -1.40; Mo -1.65 1.65 -1.40; Si 0.00 -3.16 -0.05; Si 3.16 0.00 -0.05; Si -3.16 0.00 -0.05; Si 0.00 3.16 -0.05"}}}, "compared": {"Mo-rich": {"lowest of these sites": {"r²SCAN": "Si site", "PBEsol": "Si site", "RPBE": "Si site", "optB86b-vdW": "Si site"}, "each route's highest saddle over the guest on its lowest site, eV": {"by Mo vacancies": {"r²SCAN": 11.63, "PBEsol": 10.95, "RPBE": 10.4, "optB86b-vdW": 10.51}}}, "Si-rich": {"lowest of these sites": {"r²SCAN": "Mo site", "PBEsol": "Mo site", "RPBE": "Mo site", "optB86b-vdW": "Mo site"}, "each route's highest saddle over the guest on its lowest site, eV": {"by Mo vacancies": {"r²SCAN": 8.68, "PBEsol": 7.98, "RPBE": 7.82, "optB86b-vdW": 7.95}}}}, "notes_on_the_results": {"doubts": ["The route by Mo vacancies has doubts, which its own record lists."]}, "run_times": ["r²SCAN relaxation of the perfect supercell, in our DFT code (192 atoms): 129 s on 16 vCPUs (AMD EPYC).", "r²SCAN single points at the full cutoff, on the fine mesh with a search for lower electronic states, and on the coarse mesh, in our DFT code (192 atoms): 718 s on 32 vCPUs (AMD EPYC).", "single points in PBEsol, RPBE, optB86b-vdW, in our DFT code (192 atoms): 216 s on 8 vCPUs (AMD EPYC).", "relaxations of a reference crystal or molecule in each functional, in our DFT code, 8 runs (1 to 8 atoms): 5 to 59 s each on 8 vCPUs (AMD EPYC).", "a search for single sites' forms with the learned potential PET-OMat-S 1.0, which only proposes structures, 2 runs (192 atoms): 74 to 78 s each on 4 vCPUs (Intel Xeon).", "r²SCAN relaxations of one site, in our DFT code, 2 runs (192 atoms): 176 to 184 s each on 8 vCPUs (AMD EPYC).", "r²SCAN single points at the full cutoff, on the fine mesh with a search for lower electronic states, and on the coarse mesh, in our DFT code, 2 runs (192 atoms): 54 to 67 s each on one H100.", "single points in PBEsol, RPBE, optB86b-vdW, in our DFT code, 2 runs (192 atoms): 15 s each on one H100."]}